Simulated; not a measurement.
{"formula": "Hf5BN4", "space_group": "I4/m", "property": "Bader charges", "method": {"name": "r²SCAN, with Bader's analysis of the density", "program": "our DFT code", "known_error": "In our tests on over 100 crystals, our DFT code's and VASP's mean charges of an element differed by 0.01 e in the median, and by about 0.3 e at most, in perchlorates, where our DFT code's match a calculation with all the electrons."}, "notes": ["Sites are numbered by element in the order of the structure's list, and are given only where an element's atoms differ by 0.05 e or more.", "A Bader charge is not an oxidation state: in a salt it's usually smaller, and in an alloy it also counts how the atoms share the space.", "Our own script averages the atoms' charges, and gives any maximum of the density on a bond between two like atoms of a non-metal or metalloid to those atoms.", "Electrons between the atoms, as in an electride, count as an atom's unless the density has a maximum there.", "The values leave out spin–orbit coupling."], "values": {"mean_charges_e": {"Hf": 2.01, "B": -2.18, "N": -1.96}, "charges_of_unlike_sites_e": {"Hf1": 1.91, "Hf2": 2.03}, "mean_basin_volumes_Å3": {"Hf": 11.3, "B": 14.3, "N": 12.4}}, "structure": {"cell": {"a": 7.263, "c": 4.564}, "sites": [["Hf", "2a", 0, 0, 0], ["Hf", "8h", 0.2006, 0.4024, 0], ["B", "2b", 0, 0, 0.5], ["N", "8h", 0.1017, 0.6976, 0]], "relaxed_in": "r²SCAN", "starting_structure": "a calculated one from the Alexandria database"}, "ground_state": {"method": "r²SCAN", "program": "our DFT code", "energy_above_hull_meV_per_atom": 0, "magnetic_order": "none"}, "run_times": {"this_property": ["Our DFT code, r²SCAN single point with Bader charges (10 atoms, 768 k-points): 32 s on 4 vCPUs (AMD EPYC)."]}}